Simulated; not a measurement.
{"material": "monolayer MoSSe (Se side down) on Sc(10-10)", "family": "contacts to monolayer semiconductors", "design": {"channel": "Se-down-MoSSe", "contact": "Sc", "face": "(10-10)"}, "system": "monolayer MoSSe (Se side down) on Sc(10-10)", "channel": "MoSSe (Se side down)", "contact": "Sc", "contact_structure": "hcp", "contact_face": "(10-10)", "method": "One unstrained sheet on a slab of the contact, relaxed in r²SCAN+rVV10 by our DFT code, with 0.1 eV of Gaussian smearing, from a structure that the learned potential PET-MAD had chosen and relaxed. The free sheet's HSE06 band edges, with spin–orbit shifts from r²SCAN in VASP, are placed by the electrostatic potential at the sheet's innermost atoms. The values are the cells' weighted mean.", "check_against_measurements": {"summary": "Against published spectra of 18 monolayers on clean conductors (such as those of Bruix et al.), hole barriers were 0.20 eV off (root mean square, and 0.64 at worst), and the change from one channel to another 0.13 eV off, while three monolayer transistors' electron barriers (Xing et al. and Liu et al.) were 0.16 to 0.63 eV under the calculated ones. The change from one contact to another is much less sure: in those spectra it was 0.23 eV off, no better than predicting no change (0.20), and in devices, mostly of thicker flakes that were calculated as one sheet, it was 0.34 eV off against 0.42, a gain that rests on one laboratory's series, with only 5 of 14 large calculated changes measured at half their size or more. One more measured contact gave no result, as its relaxation didn't settle. A later comparison, with one spectrum each of MoSSe, WSSe, PtTe₂, phosphorene, arsenene and PbI₂ (such as that of Sakano et al.), was worse: their hole barriers were 0.38 eV off (0.73 for phosphorene), and a change of channel 0.41 eV, against 0.73 for predicting none. Beyond those, only the dichalcogenides of Mo and W, PtSe₂, InSe and GaSe were compared. The other properties, the metallic compounds and most of the other contacts weren't.", "properties": {"electron barrier": {"bar": "missed, with an error of 0.23 eV in a change of contact in spectra, against 0.20 for predicting no change, though it met the bar in devices and, over all the spectra, for a change of channel", "least_change_taken_as_resolved": "0.45 eV"}, "hole barrier": {"bar": "missed, with an error of 0.23 eV in a change of contact in spectra, against 0.20 for predicting no change, though it met the bar in devices and, over all the spectra, for a change of channel", "least_change_taken_as_resolved": "0.45 eV"}}, "failed": {"a barrier's change between two contacts, against spectra": "an error in a change of 0.23 eV, against a bar of 0.40 and 0.20 for predicting no change, though it beat that against devices"}}, "limits": "This is an ideal, clean and static contact to an undoped sheet, unlike a metal that is evaporated straight onto one. The free sheet's edges are moved rigidly, which leaves out the contact's screening of the gap and the mixing of their states. Barriers read from transistors can be far lower. Only pure Fe, Co and Ni have spin, and no charge density wave is looked for, though a contact's free top layer can relax into one. The sheet can shift one thin slab's work function by up to about 0.3 eV.", "notes": ["its edges are moved with the potential at its middle, so once carriers enter a band that lies on one side, the barriers can be off by about 0.3 eV"], "caution": "Some of these results are doubtful; see the notes after them.", "definitions": "The electron barrier is the sheet's conduction edge less the Fermi level, and the hole barrier the Fermi level less its valence edge. The spacing is between the two facing planes of atoms. The work of separation parts the two without letting either relax.", "free_sheet": {"structure": "Janus 2H", "lattice_A": [3.237, 3.237], "ionisation_energy_eV": 5.588, "electron_affinity_eV": 3.641}, "values": {"electron_barrier_eV": 1.123, "hole_barrier_eV": 0.824, "work_function_of_slab_underside_eV": 3.669, "vacuum_level_change_on_adding_sheet_eV": 1.752, "rigid_work_of_separation_J_per_m2": 4.053, "spacing_between_outer_planes_A": 1.77}, "cells": [{"contact_thickness": "6 planes", "contact_strains": [0.0348, -0.035], "area_A2": 154.23, "weight": 0.5, "values": {"electron_barrier_eV": 1.105, "hole_barrier_eV": 0.842, "work_function_of_slab_underside_eV": 3.653, "vacuum_level_change_on_adding_sheet_eV": 1.751, "rigid_work_of_separation_J_per_m2": 3.998, "spacing_between_outer_planes_A": 1.767}, "largest_force_eV_per_A": 0.035, "structure_from_learned_potential": {"cell_A": [[-1.618, 8.409, 0.0], [-17.802, -2.803, 0.0], [0.0, 0.0, 26.734]], "symbols": ["Mo", "S", "Se", "Mo", "S", "Se", "Mo", "S", "Se", "Mo", "S", "Se", "Mo", "S", "Se", "Mo", "S", "Se", "Mo", "S", "Se", "Mo", "S", "Se", "Mo", "S", "Se", "Mo", "S", "Se", "Mo", "S", "Se", "Mo", "S", "Se", "Mo", "S", "Se", "Mo", "S", "Se", "Mo", "S", "Se", "Mo", "S", "Se", "Mo", "S", "Se", "Sc", "Sc", "Sc", "Sc", "Sc", "Sc", "Sc", "Sc", "Sc", "Sc", "Sc", "Sc", "Sc", "Sc", "Sc", "Sc", "Sc", "Sc", "Sc", "Sc", "Sc", "Sc", "Sc", "Sc", "Sc", "Sc", "Sc", "Sc", "Sc", "Sc", "Sc", "Sc", "Sc", "Sc", "Sc", "Sc", "Sc", "Sc", "Sc", "Sc", "Sc", "Sc", "Sc", "Sc", "Sc", "Sc", "Sc", "Sc", "Sc", "Sc", "Sc", "Sc", "Sc", "Sc"], "positions_A": [[-18.802, -0.746, 18.088], [-18.826, 1.018, 19.667], [-18.583, 1.227, 14.492], [-20.254, 1.826, 17.974], [-20.465, 3.797, 19.416], [-19.954, 3.756, 16.327], [-15.635, -0.752, 18.155], [-15.498, 1.161, 19.644], [-15.879, 1.163, 16.457], [-17.224, 2.073, 18.298], [-17.135, 3.949, 19.734], [-17.088, 4.374, 14.514], [-18.65, 4.885, 18.168], [-18.877, 6.742, 19.667], [-18.77, 6.734, 16.392], [-12.317, -0.812, 17.844], [-12.141, 1.177, 19.173], [-12.528, 1.019, 16.122], [-14.046, 2.071, 17.906], [-13.873, 3.974, 19.366], [-14.333, 3.984, 16.246], [-15.722, 4.897, 18.099], [-15.469, 6.777, 19.474], [-15.74, 7.513, 14.413], [-9.114, -0.843, 17.4], [-8.981, 0.994, 18.914], [-8.996, 0.902, 15.503], [-10.563, 1.959, 17.417], [-10.558, 3.833, 18.867], [-10.993, 3.782, 15.436], [-12.391, 4.801, 17.623], [-12.16, 6.659, 19.134], [-12.566, 6.643, 15.969], [-5.597, -1.035, 17.331], [-5.868, 0.865, 18.847], [-5.629, 0.968, 15.794], [-7.514, 1.928, 17.294], [-7.424, 3.759, 18.782], [-7.125, 3.708, 15.245], [-9.006, 4.54, 17.215], [-8.972, 6.476, 18.708], [-9.108, 6.541, 15.56], [-2.512, -0.918, 17.717], [-2.653, 0.888, 19.276], [-2.245, 0.9, 14.526], [-4.018, 1.89, 17.65], [-4.334, 3.724, 19.149], [-3.749, 3.723, 15.985], [-5.715, 4.703, 17.376], [-5.819, 6.466, 18.991], [-5.433, 6.577, 15.594], [-11.917, -1.858, 13.489], [-16.322, 0.251, 13.79], [-5.79, -0.914, 13.774], [-10.83, 1.501, 13.847], [-14.837, 3.42, 13.614], [0.042, -0.145, 13.882], [-4.384, 2.146, 13.7], [-9.083, 4.53, 13.731], [-2.983, 5.199, 13.772], [-16.517, 5.971, 12.506], [-1.497, 2.506, 12.546], [-10.503, 7.227, 12.848], [-13.448, 0.798, 12.51], [-17.87, 2.856, 12.565], [-4.583, 7.786, 12.576], [-7.543, 1.783, 12.907], [-11.921, 4.017, 12.605], [-6.06, 4.762, 12.746], [-14.205, 4.983, 10.835], [-17.082, -1.246, 10.835], [-8.272, 5.918, 10.835], [-11.148, -0.311, 10.835], [-15.644, 1.869, 10.835], [-2.338, 6.852, 10.835], [-5.215, 0.623, 10.835], [-9.71, 2.803, 10.835], [-3.776, 3.737, 10.835], [-17.172, 4.516, 9.784], [-2.248, 1.09, 9.784], [-11.238, 5.45, 9.784], [-14.115, -0.779, 9.784], [-0.809, 4.204, 9.784], [-5.304, 6.385, 9.784], [-8.182, 0.156, 9.784], [-12.677, 2.336, 9.784], [-6.743, 3.27, 9.784], [-14.925, 3.426, 8.046], [-1.618, 8.409, 8.046], [-8.991, 4.36, 8.046], [-13.486, 6.54, 8.046], [-16.363, 0.311, 8.046], [-3.057, 5.295, 8.046], [-7.552, 7.475, 8.046], [-10.429, 1.246, 8.046], [-4.495, 2.18, 8.046], [-17.892, 2.959, 7.0], [-4.585, 7.942, 7.0], [-11.958, 3.893, 7.0], [-16.453, 6.073, 7.0], [-1.528, 2.647, 7.0], [-6.024, 4.827, 7.0], [-10.519, 7.008, 7.0], [-13.396, 0.779, 7.0], [-7.462, 1.713, 7.0]]}, "structure_after_dft": {"cell_A": [[-1.618, 8.409, 0.0], [-17.802, -2.803, 0.0], [0.0, 0.0, 26.734]], "symbols": ["Mo", "S", "Se", "Mo", "S", "Se", "Mo", "S", "Se", "Mo", "S", "Se", "Mo", "S", "Se", "Mo", "S", "Se", "Mo", "S", "Se", "Mo", "S", "Se", "Mo", "S", "Se", "Mo", "S", "Se", "Mo", "S", "Se", "Mo", "S", "Se", "Mo", "S", "Se", "Mo", "S", "Se", "Mo", "S", "Se", "Mo", "S", "Se", "Mo", "S", "Se", "Sc", "Sc", "Sc", "Sc", "Sc", "Sc", "Sc", "Sc", "Sc", "Sc", "Sc", "Sc", "Sc", "Sc", "Sc", "Sc", "Sc", "Sc", "Sc", "Sc", "Sc", "Sc", "Sc", "Sc", "Sc", "Sc", "Sc", "Sc", "Sc", "Sc", "Sc", "Sc", "Sc", "Sc", "Sc", "Sc", "Sc", "Sc", "Sc", "Sc", "Sc", "Sc", "Sc", "Sc", "Sc", "Sc", "Sc", "Sc", "Sc", "Sc", "Sc", "Sc", "Sc", "Sc"], "positions_A": [[-18.932, -0.577, 17.91], [-18.905, 1.153, 19.528], [-18.636, 1.232, 14.503], [-20.416, 1.873, 17.905], [-20.513, 3.958, 19.301], [-19.936, 3.828, 16.308], [-15.69, -0.55, 18.082], [-15.708, 1.44, 19.492], [-15.966, 1.426, 16.425], [-17.513, 2.416, 18.131], [-17.203, 4.179, 19.663], [-17.07, 4.322, 14.514], [-18.655, 5.139, 18.079], [-18.976, 6.974, 19.564], [-18.758, 6.903, 16.264], [-12.482, -0.562, 17.86], [-12.288, 1.399, 19.208], [-12.683, 1.228, 16.094], [-14.11, 2.346, 17.866], [-13.991, 4.24, 19.344], [-14.382, 4.287, 16.237], [-15.825, 5.24, 18.057], [-15.601, 7.052, 19.542], [-15.699, 7.476, 14.445], [-9.147, -0.655, 17.421], [-9.062, 1.239, 18.86], [-9.113, 1.089, 15.555], [-10.769, 2.173, 17.44], [-10.658, 4.041, 18.901], [-11.122, 3.984, 15.524], [-12.442, 5.042, 17.636], [-12.267, 6.924, 19.137], [-12.644, 6.906, 16.017], [-5.716, -0.854, 17.287], [-5.961, 1.017, 18.811], [-5.76, 1.126, 15.633], [-7.529, 2.131, 17.267], [-7.518, 3.959, 18.744], [-7.22, 3.961, 15.245], [-9.147, 4.792, 17.23], [-9.04, 6.684, 18.733], [-9.249, 6.737, 15.53], [-2.557, -0.708, 17.606], [-2.715, 1.056, 19.194], [-2.236, 0.887, 14.545], [-4.161, 2.026, 17.605], [-4.458, 3.844, 19.137], [-3.871, 3.82, 15.903], [-5.802, 4.836, 17.339], [-5.858, 6.664, 18.898], [-5.468, 6.7, 15.576], [-11.872, -1.89, 13.525], [-16.35, 0.178, 13.959], [-5.797, -0.869, 13.794], [-11.02, 1.636, 13.93], [-14.786, 3.33, 13.719], [0.046, -0.183, 13.932], [-4.325, 2.186, 13.659], [-9.26, 4.68, 13.768], [-3.014, 5.228, 13.739], [-16.519, 5.938, 12.538], [-1.492, 2.491, 12.546], [-10.454, 7.431, 12.877], [-13.482, 0.748, 12.5], [-17.872, 2.818, 12.562], [-4.605, 7.792, 12.548], [-7.478, 1.879, 13.361], [-11.967, 4.057, 12.544], [-6.124, 4.751, 12.721], [-14.205, 4.983, 10.854], [-17.082, -1.246, 10.854], [-8.272, 5.918, 10.854], [-11.148, -0.311, 10.854], [-15.644, 1.869, 10.854], [-2.338, 6.852, 10.854], [-5.215, 0.623, 10.854], [-9.71, 2.803, 10.854], [-3.776, 3.737, 10.854], [-17.172, 4.516, 9.791], [-2.248, 1.09, 9.791], [-11.238, 5.45, 9.791], [-14.115, -0.779, 9.791], [-0.809, 4.204, 9.791], [-5.304, 6.385, 9.791], [-8.182, 0.156, 9.791], [-12.677, 2.336, 9.791], [-6.743, 3.27, 9.791], [-14.925, 3.426, 8.07], [-1.618, 8.409, 8.07], [-8.991, 4.36, 8.07], [-13.486, 6.54, 8.07], [-16.363, 0.311, 8.07], [-3.057, 5.295, 8.07], [-7.552, 7.475, 8.07], [-10.429, 1.246, 8.07], [-4.495, 2.18, 8.07], [-17.892, 2.959, 7.054], [-4.585, 7.942, 7.054], [-11.958, 3.893, 7.054], [-16.453, 6.073, 7.054], [-1.528, 2.647, 7.054], [-6.024, 4.827, 7.054], [-10.519, 7.008, 7.054], [-13.396, 0.779, 7.054], [-7.462, 1.713, 7.054]]}}, {"contact_thickness": "8 planes", "contact_strains": [0.0348, -0.035], "area_A2": 154.23, "weight": 0.5, "values": {"electron_barrier_eV": 1.142, "hole_barrier_eV": 0.805, "work_function_of_slab_underside_eV": 3.686, "vacuum_level_change_on_adding_sheet_eV": 1.753, "rigid_work_of_separation_J_per_m2": 4.108, "spacing_between_outer_planes_A": 1.774}, "largest_force_eV_per_A": 0.034, "structure_from_learned_potential": {"cell_A": [[-1.618, 8.409, 0.0], [-17.802, -2.803, 0.0], [0.0, 0.0, 29.605]], "symbols": ["Mo", "S", "Se", "Mo", "S", "Se", "Mo", "S", "Se", "Mo", "S", "Se", "Mo", "S", "Se", "Mo", "S", "Se", "Mo", "S", "Se", "Mo", "S", "Se", "Mo", "S", "Se", "Mo", "S", "Se", "Mo", "S", "Se", "Mo", "S", "Se", "Mo", "S", "Se", "Mo", "S", "Se", "Mo", "S", "Se", "Mo", "S", "Se", "Mo", "S", "Se", "Sc", "Sc", "Sc", "Sc", "Sc", "Sc", "Sc", "Sc", "Sc", "Sc", "Sc", "Sc", "Sc", "Sc", "Sc", "Sc", "Sc", "Sc", "Sc", "Sc", "Sc", "Sc", "Sc", "Sc", "Sc", "Sc", "Sc", "Sc", "Sc", "Sc", "Sc", "Sc", "Sc", "Sc", "Sc", "Sc", "Sc", "Sc", "Sc", "Sc", "Sc", "Sc", "Sc", "Sc", "Sc", "Sc", "Sc", "Sc", "Sc", "Sc", "Sc", "Sc", "Sc", "Sc", "Sc", "Sc", "Sc", "Sc", "Sc", "Sc", "Sc", "Sc", "Sc", "Sc", "Sc", "Sc", "Sc", "Sc", "Sc", "Sc", "Sc", "Sc"], "positions_A": [[-34.302, 3.492, 20.176], [-34.223, 5.323, 21.664], [-33.926, 5.262, 18.132], [-35.802, 6.115, 20.096], [-35.77, 8.037, 21.593], [-35.91, 8.104, 18.422], [-30.816, 3.458, 20.526], [-31.134, 5.287, 22.026], [-30.551, 5.286, 18.856], [-32.518, 6.262, 20.25], [-32.617, 8.029, 21.863], [-32.237, 8.135, 18.471], [-34.023, 8.928, 20.206], [-34.278, 10.832, 21.725], [-34.042, 10.935, 18.672], [-27.797, 3.619, 20.956], [-27.822, 5.38, 22.536], [-27.573, 5.589, 17.379], [-29.254, 6.187, 20.846], [-29.461, 8.16, 22.289], [-28.949, 8.116, 19.201], [-30.926, 9.052, 20.589], [-31.067, 10.86, 22.146], [-30.662, 10.867, 17.411], [-24.629, 3.61, 21.027], [-24.494, 5.524, 22.515], [-24.869, 5.525, 19.331], [-26.219, 6.437, 21.169], [-26.13, 8.312, 22.605], [-26.082, 8.74, 17.399], [-27.647, 9.248, 21.041], [-27.874, 11.105, 22.538], [-27.761, 11.094, 19.265], [-21.312, 3.552, 20.72], [-21.14, 5.536, 22.054], [-21.522, 5.379, 18.994], [-23.035, 6.431, 20.78], [-22.868, 8.337, 22.24], [-23.322, 8.344, 19.12], [-24.718, 9.26, 20.969], [-24.466, 11.137, 22.348], [-24.729, 11.875, 17.298], [-18.104, 3.513, 20.281], [-17.976, 5.358, 21.791], [-17.997, 5.272, 18.412], [-19.569, 6.322, 20.298], [-19.551, 8.199, 21.746], [-19.98, 8.139, 18.321], [-21.384, 9.165, 20.5], [-21.158, 11.021, 22.013], [-21.557, 11.007, 18.846], [-11.762, -1.903, 16.57], [-16.457, 0.474, 16.603], [-5.893, -0.993, 16.657], [-10.353, 1.151, 16.638], [-14.789, 3.45, 16.638], [-0.384, 0.246, 16.709], [-4.417, 2.176, 16.484], [-8.951, 4.222, 16.744], [-3.108, 5.303, 16.36], [-16.532, 6.141, 15.74], [-1.497, 2.755, 15.474], [-10.489, 6.872, 15.43], [-13.43, 0.723, 15.612], [-17.88, 3.148, 15.677], [-4.634, 7.958, 15.387], [-7.44, 1.615, 15.448], [-11.955, 3.749, 15.448], [-6.085, 4.73, 15.387], [-14.205, 4.983, 13.727], [-17.082, -1.246, 13.727], [-8.272, 5.918, 13.727], [-11.148, -0.311, 13.727], [-15.644, 1.869, 13.727], [-2.338, 6.852, 13.727], [-5.215, 0.623, 13.727], [-9.71, 2.803, 13.727], [-3.776, 3.737, 13.727], [-17.172, 4.516, 12.707], [-2.248, 1.09, 12.707], [-11.238, 5.45, 12.707], [-14.115, -0.779, 12.707], [-0.809, 4.204, 12.707], [-5.304, 6.385, 12.707], [-8.182, 0.156, 12.707], [-12.677, 2.336, 12.707], [-6.743, 3.27, 12.707], [-14.925, 3.426, 10.773], [-1.618, 8.409, 10.773], [-8.991, 4.36, 10.773], [-13.486, 6.54, 10.773], [-16.363, 0.311, 10.773], [-3.057, 5.295, 10.773], [-7.552, 7.475, 10.773], [-10.429, 1.246, 10.773], [-4.495, 2.18, 10.773], [-17.892, 2.959, 9.78], [-4.585, 7.942, 9.78], [-11.958, 3.893, 9.78], [-16.453, 6.073, 9.78], [-1.528, 2.647, 9.78], [-6.024, 4.827, 9.78], [-10.519, 7.008, 9.78], [-13.396, 0.779, 9.78], [-7.462, 1.713, 9.78], [-15.644, 1.869, 8.031], [-2.338, 6.852, 8.031], [-9.71, 2.803, 8.031], [-14.205, 4.983, 8.031], [-17.082, -1.246, 8.031], [-3.776, 3.737, 8.031], [-8.272, 5.918, 8.031], [-11.148, -0.311, 8.031], [-5.215, 0.623, 8.031], [-0.809, 4.204, 7.0], [-5.304, 6.385, 7.0], [-12.677, 2.336, 7.0], [-17.172, 4.516, 7.0], [-2.248, 1.09, 7.0], [-6.743, 3.27, 7.0], [-11.238, 5.45, 7.0], [-14.115, -0.779, 7.0], [-8.182, 0.156, 7.0]]}, "structure_after_dft": {"cell_A": [[-1.618, 8.409, 0.0], [-17.802, -2.803, 0.0], [0.0, 0.0, 29.605]], "symbols": ["Mo", "S", "Se", "Mo", "S", "Se", "Mo", "S", "Se", "Mo", "S", "Se", "Mo", "S", "Se", "Mo", "S", "Se", "Mo", "S", "Se", "Mo", "S", "Se", "Mo", "S", "Se", "Mo", "S", "Se", "Mo", "S", "Se", "Mo", "S", "Se", "Mo", "S", "Se", "Mo", "S", "Se", "Mo", "S", "Se", "Mo", "S", "Se", "Mo", "S", "Se", "Sc", "Sc", "Sc", "Sc", "Sc", "Sc", "Sc", "Sc", "Sc", "Sc", "Sc", "Sc", "Sc", "Sc", "Sc", "Sc", "Sc", "Sc", "Sc", "Sc", "Sc", "Sc", "Sc", "Sc", "Sc", "Sc", "Sc", "Sc", "Sc", "Sc", "Sc", "Sc", "Sc", "Sc", "Sc", "Sc", "Sc", "Sc", "Sc", "Sc", "Sc", "Sc", "Sc", "Sc", "Sc", "Sc", "Sc", "Sc", "Sc", "Sc", "Sc", "Sc", "Sc", "Sc", "Sc", "Sc", "Sc", "Sc", "Sc", "Sc", "Sc", "Sc", "Sc", "Sc", "Sc", "Sc", "Sc", "Sc", "Sc", "Sc", "Sc", "Sc"], "positions_A": [[-34.247, 3.652, 20.23], [-34.252, 5.468, 21.701], [-33.61, 5.339, 17.742], [-35.878, 6.282, 20.182], [-35.807, 8.177, 21.662], [-35.944, 8.184, 18.404], [-30.878, 3.523, 20.615], [-31.179, 5.369, 22.114], [-30.536, 5.304, 18.899], [-32.522, 6.311, 20.29], [-32.577, 8.141, 21.843], [-32.205, 8.198, 18.558], [-34.082, 9.006, 20.241], [-34.31, 10.904, 21.8], [-34.054, 11.007, 18.727], [-27.87, 3.745, 20.876], [-27.792, 5.489, 22.479], [-27.628, 5.621, 17.389], [-29.326, 6.206, 20.876], [-29.415, 8.295, 22.244], [-28.897, 8.155, 19.232], [-30.898, 9.231, 20.564], [-31.04, 10.972, 22.192], [-30.701, 10.88, 17.413], [-24.628, 3.762, 20.944], [-24.597, 5.748, 22.352], [-24.906, 5.732, 19.287], [-26.419, 6.72, 21.025], [-26.095, 8.498, 22.527], [-26.073, 8.719, 17.407], [-27.582, 9.463, 20.979], [-27.869, 11.292, 22.477], [-27.769, 11.241, 19.166], [-21.414, 3.718, 20.651], [-21.218, 5.66, 22.039], [-21.568, 5.543, 18.92], [-23.02, 6.64, 20.695], [-22.908, 8.536, 22.17], [-23.28, 8.575, 19.053], [-24.738, 9.524, 20.876], [-24.514, 11.34, 22.355], [-24.719, 11.849, 17.328], [-18.054, 3.646, 20.273], [-17.983, 5.513, 21.764], [-17.941, 5.461, 18.446], [-19.666, 6.456, 20.321], [-19.62, 8.326, 21.794], [-19.945, 8.268, 18.434], [-21.357, 9.347, 20.47], [-21.212, 11.227, 21.959], [-21.515, 11.206, 18.816], [-11.826, -1.813, 16.605], [-16.445, 0.493, 16.654], [-5.932, -1.034, 16.767], [-10.416, 1.209, 16.676], [-14.706, 3.475, 16.696], [-0.44, 0.258, 16.754], [-4.405, 2.115, 16.525], [-8.964, 4.226, 16.806], [-3.102, 5.278, 16.378], [-16.549, 6.13, 15.786], [-1.489, 2.763, 15.464], [-10.517, 6.893, 15.43], [-13.412, 0.771, 15.42], [-17.799, 3.155, 15.708], [-4.647, 7.932, 15.396], [-7.466, 1.61, 15.44], [-11.938, 3.818, 15.384], [-6.104, 4.715, 15.401], [-14.205, 4.983, 13.727], [-17.082, -1.246, 13.727], [-8.272, 5.918, 13.727], [-11.148, -0.311, 13.727], [-15.644, 1.869, 13.727], [-2.338, 6.852, 13.727], [-5.215, 0.623, 13.727], [-9.71, 2.803, 13.727], [-3.776, 3.737, 13.727], [-17.172, 4.516, 12.714], [-2.248, 1.09, 12.714], [-11.238, 5.45, 12.714], [-14.115, -0.779, 12.714], [-0.809, 4.204, 12.714], [-5.304, 6.385, 12.714], [-8.182, 0.156, 12.714], [-12.677, 2.336, 12.714], [-6.743, 3.27, 12.714], [-14.925, 3.426, 10.774], [-1.618, 8.409, 10.774], [-8.991, 4.36, 10.774], [-13.486, 6.54, 10.774], [-16.363, 0.311, 10.774], [-3.057, 5.295, 10.774], [-7.552, 7.475, 10.774], [-10.429, 1.246, 10.774], [-4.495, 2.18, 10.774], [-17.892, 2.959, 9.793], [-4.585, 7.942, 9.793], [-11.958, 3.893, 9.793], [-16.453, 6.073, 9.793], [-1.528, 2.647, 9.793], [-6.024, 4.827, 9.793], [-10.519, 7.008, 9.793], [-13.396, 0.779, 9.793], [-7.462, 1.713, 9.793], [-15.644, 1.869, 8.047], [-2.338, 6.852, 8.047], [-9.71, 2.803, 8.047], [-14.205, 4.983, 8.047], [-17.082, -1.246, 8.047], [-3.776, 3.737, 8.047], [-8.272, 5.918, 8.047], [-11.148, -0.311, 8.047], [-5.215, 0.623, 8.047], [-0.809, 4.204, 7.049], [-5.304, 6.385, 7.049], [-12.677, 2.336, 7.049], [-17.172, 4.516, 7.049], [-2.248, 1.09, 7.049], [-6.743, 3.27, 7.049], [-11.238, 5.45, 7.049], [-14.115, -0.779, 7.049], [-8.182, 0.156, 7.049]]}}], "notes_on_the_results": {"notes": ["in the first cell, the contact's top atoms have rearranged, by up to 0.69 Å over the learned potential's relaxation and DFT's, while the slab's underside was held flat, so the barriers and the step in the vacuum level include any change that this makes in the contact", "in the first cell, the atoms of the sheet's lowest plane lie from 0.66 to 2.64 Å over the contact's top plane, and the barriers are means over places that differ by up to 0.69 eV", "in the second cell, the contact's top atoms have rearranged, by up to 0.49 Å over the learned potential's relaxation and DFT's, while the slab's underside was held flat, so the barriers and the step in the vacuum level include any change that this makes in the contact", "in the second cell, the atoms of the sheet's lowest plane lie from 0.68 to 2.64 Å over the contact's top plane, and the barriers are means over places that differ by up to 0.68 eV", "the sheet is polar, so its ionisation energy and affinity are those of the side that faces the contact; on the free sheet's far side the vacuum level differs from that side's by +0.74 eV, in r²SCAN", "a bond in the sheet has changed by over 10%, so the barriers only say where the free sheet's edges would lie"]}, "run_times": ["starting structure from the learned potential PET-MAD, 2 runs (105 to 123 atoms): 101 to 134 s each on 16 vCPUs (AMD EPYC).", "r²SCAN+rVV10 relaxation in our DFT code, 2 runs (105 to 123 atoms): 2,332 to 2,728 s each on 60 vCPUs (AMD EPYC, Intel Xeon).", "r²SCAN+rVV10 single point in our DFT code, 2 runs (105 to 123 atoms): 196 to 465 s each on 60 vCPUs (AMD EPYC).", "r²SCAN+rVV10 single points on the whole and its two parts in our DFT code, 2 runs (105 to 123 atoms): 338 to 371 s each on 60 vCPUs (AMD EPYC, Intel Xeon)."]}